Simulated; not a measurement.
{"formula": "ScHf5Ru4", "space_group": "P4/mmm", "property": "magnetic ground state among collinear orders", "method": {"name": "r²SCAN", "program": "dft", "known_error": "On metals with no moment on V to Ni or in an f shell in our tests, it told rightly whether a magnet has a net moment or is an antiferromagnet in 4 of 7, gave moments to 7 of 18 that have no magnetic order, and made weak magnets' moments several times too large. Its competing phases and elements may have used any of our builds. Put on one zero, their energies agreed within 0.13 meV per atom in nine of ten, but about one magnetic run in fifty ended in another state."}, "notes": ["The moments are spins alone, and a site's is that within a sphere whose radius is about 0.4 of its atom's shortest bond.", "A label such as Hf2 counts that element's sites, in the structure's order.", "The values with spin–orbit coupling rest on a further run, with no atom moved and the spins started along c. All the others leave it out.", "r²SCAN can give a metal moments that are too large, or that the real one lacks, and can choose the wrong order."], "caution": "Some of these results are doubtful; see the notes after them.", "structure": {"cell": {"a": 3.236, "c": 17.29}, "sites": [["Sc", "1a", 0, 0, 0], ["Hf", "1d", 0.5, 0.5, 0.5], ["Hf", "2h", 0.5, 0.5, 0.1275], ["Hf", "2h", 0.5, 0.5, 0.3135], ["Ru", "2g", 0, 0, 0.2192], ["Ru", "2g", 0, 0, 0.4065]], "relaxed_in": "r²SCAN", "starting_structure": "a calculated one from the Alexandria database"}, "values": {"magnetic_order": "antiferromagnetic", "kind_of_order_is_decided_in_this_method": true, "net_moment_μB_per_formula_unit": 0.0, "site_moments_μB": {"Hf2": [0.3, -0.3], "Ru1": [0.09, -0.09]}, "with_spin_orbit": {"sizes_of_spin_moments_μB": {"Hf": {"from": 0.0, "to": 0.29}}}, "without_it_on_the_same_k_points": {"sizes_of_spin_moments_μB": {"Hf": {"from": 0.0, "to": 0.3}}}, "list_of_orders": [{"order": "the ground state's order (spins opposed in all of the Hf2–Hf2 pairs at 4.51 Å and all at 12.90 Å)", "energy_meV_per_magnetic_atom": -14.6}, {"order": "spins opposed in none of the Hf2–Sc pairs at 3.21 Å, none of the Sc–Sc pairs at 3.23 Å, none of the Hf2–Hf2 pairs at 4.51 Å and all at 12.90 Å (0.7 μB on Sc)", "energy_meV_per_magnetic_atom": -0.1}, {"order": "parallel spins (0.7 μB on Sc)", "energy_meV_per_magnetic_atom": 0}]}, "ground_state": {"method": "r²SCAN", "program": "dft", "energy_above_hull_meV_per_atom": 54}, "notes_on_the_results": {"notes": ["By their coarse meshes of k-points, the list's energies can be several meV off.", "Spins are parallel out to 3.24 Å, and opposed in all of the Hf2–Hf2 pairs at 4.41 Å and in none at 4.58 Å. The spins form alternating (001) layers, 4.4 to 12.9 Å apart.", "This is the lowest state found from 14 collinear starts. The list's distances and energies, per magnetic atom, are from rougher runs with fewer k-points, on the structure relaxed from parallel spins. With the two compared states relaxed and with the full k-points, this state lies 21 meV per magnetic atom below parallel spins. The list leaves out further states, from +31 up. The atoms that count as magnetic here are 2/5 of the Hf."]}}